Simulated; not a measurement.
{"formula": "Mg5Pt4Au", "space_group": "P4/mmm", "property": "surface energy and work function", "of": {"face": "(1 0 0)", "terminations": ["2 Mg (out of 5 Mg), with Pt3Au (out of Pt4Au) at 1.50 Å and 5 Mg at 3.01 Å beneath it as cut", "Pt (out of Pt4Au), with 3 Mg (out of 5 Mg) at 1.50 Å and Pt4Au at 3.01 Å beneath it as cut"]}, "method": {"name": "r²SCAN on a slab", "program": "dft", "known_error": "In our r²SCAN tests, work functions were 0.2 eV too low on average and up to 0.7 (37 faces of 16 crystals), and five elements' mean surface energies within 21% of measurement; compounds' are untested."}, "notes": ["The surface stress is rough: in our test on one face of a metal, it went from 0.8 to 1.9 N/m with the mesh and the thickness.", "The cut isn't flat, but goes round some atoms.", "The slab's two sides differ, so its energy and stress are their means, and any pair of numbers is in the order of the terminations.", "The slab is bare and stoichiometric. A learned potential (PET-OMat) chose its cut and starting positions, from which r²SCAN relaxed it, with its middle held. A reconstruction may have been missed, and no other thickness was tried.", "The values leave out spin–orbit coupling."], "values": {"mean_surface_energy_J_per_m2": 1.7, "work_function_eV": [3.67, 3.95], "mean_tensile_surface_stress_averaged_over_directions_N_per_m": 1.5, "outer_atoms_move_out_from_slab_middle_A": [{"Mg": -0.09}, {"Pt": -0.27}]}, "structure": {"cell": {"a": 3.009, "c": 17.495}, "sites": [["Mg", "1a", 0, 0, 0], ["Mg", "2g", 0, 0, 0.1959], ["Mg", "2g", 0, 0, 0.3912], ["Pt", "2h", 0.5, 0.5, 0.0982], ["Pt", "2h", 0.5, 0.5, 0.2951], ["Au", "1d", 0.5, 0.5, 0.5]], "relaxed_in": "r²SCAN", "starting_structure": "a calculated one from the Alexandria database", "slab": {"atoms": 40, "thickness_A": 12.0, "surface_cell": {"a": 3.01, "b": 17.5, "gamma": 90.0}}}, "ground_state": {"method": "r²SCAN", "program": "dft", "energy_above_hull_meV_per_atom": 5, "magnetic_order": "none"}, "notes_on_the_results": {"notes": ["The cut breaks 30.4 Mg–Pt (2.71 to 2.75 Å), 9.5 Mg–Mg (3.01 Å), 7.6 Mg–Au (2.85 Å), 7.6 Pt–Pt (3.01 Å) and 1.9 Au–Au (3.01 Å) bonds per nm², for the two new faces together.", "Another cut of this face gives 1.76 J/m², as the mean of its two sides."]}, "run_times": {"this_property": ["The learned potential PET-OMat, first guess at the structure, which DFT may not use (10 atoms): 8 s on 4 vCPUs (AMD EPYC).", "The learned potential PET-OMat, screening and relaxations of candidate slabs, 3 runs (at most 112 atoms): from 35 s (1 face) to 2.0 min (15 faces) on 16 vCPUs (Intel Xeon), summing to 3.4 min.", "r²SCAN relaxation in a fixed cell, 5 runs (cell with vacuum): from 9 s (10 atoms, 144 k-points, 4 steps) to 2.8 min (40 atoms, 36 k-points, 4 steps) on 16 vCPUs (Intel Xeon), summing to 6.9 min.", "r²SCAN single point (10 atoms, 324 k-points, cell with vacuum): 22 s on 4 vCPUs (Intel Xeon).", "r²SCAN single point, 8 runs: from 10 s (10 atoms, 1,296 k-points) to 3.0 min (40 atoms, 72 k-points, cell with vacuum) on 16 vCPUs (Intel Xeon), summing to 8.1 min.", "Together these used 4.9 vCPU-hours.", "These runs were for 5 cuts of its faces together."]}}